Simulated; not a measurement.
{"formula": "Mg4TiPt5", "space_group": "P4/mmm", "property": "Bader charges", "method": {"name": "r²SCAN, with Bader's analysis of the density", "program": "our DFT code", "known_error": "In our tests on over 100 crystals, our DFT code's and VASP's mean charges of an element differed by 0.01 e in the median, and by about 0.3 e at most, in perchlorates, where our DFT code's match a calculation with all the electrons."}, "notes": ["Sites are numbered by element in the order of the structure's list, and are given only where an element's atoms differ by 0.05 e or more.", "A Bader charge is not an oxidation state: in a salt it's usually smaller, and in an alloy it also counts how the atoms share the space.", "Our own script averages the atoms' charges, and gives any maximum of the density on a bond between two like atoms of a non-metal or metalloid to those atoms.", "Electrons between the atoms, as in an electride, count as an atom's unless the density has a maximum there.", "The values leave out spin–orbit coupling.", "The remaining notes are on the crystal's structure and ground state.", "r²SCAN can give a metal moments that are too large, or that the real one lacks, and can choose the wrong order."], "caution": "The crystal's structure or ground state is in some doubt; see the notes after the results.", "structure": {"cell": {"a": 2.947, "c": 17.837}, "sites": [["Mg", "2g", 0, 0, 0.2035], ["Mg", "2g", 0, 0, 0.401], ["Ti", "1a", 0, 0, 0], ["Pt", "1d", 0.5, 0.5, 0.5], ["Pt", "2h", 0.5, 0.5, 0.0984], ["Pt", "2h", 0.5, 0.5, 0.3016]], "relaxed_in": "r²SCAN", "starting_structure": "a calculated one from the Alexandria database"}, "values": {"mean_charges_e": {"Mg": 1.62, "Ti": 1.52, "Pt": -1.6}, "charges_of_unlike_sites_e": {"Pt1": -1.63, "Pt2": -1.52, "Pt3": -1.67}, "mean_basin_volumes_Å3": {"Mg": 5.1, "Ti": 9.4, "Pt": 25.0}}, "ground_state": {"method": "r²SCAN", "program": "our DFT code", "energy_above_hull_meV_per_atom": 9, "magnetic_order": "ferromagnetic", "kind_of_order_is_decided_in_this_method": false}, "notes_on_the_results": {"notes": ["The remaining notes are on the crystal's structure and ground state.", "The magnetic order is undecided, since the lowest states are too close to rank with confidence."]}, "run_times": {"this_property": ["Our DFT code, r²SCAN single point with Bader charges (10 atoms, 576 k-points, spin-polarised): 70 s on 4 vCPUs (AMD EPYC)."]}}